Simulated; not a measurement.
{"material": "amorphous SiO₂/largely crystalline HfO₂ with an oxide layer of 50% Po and 50% Ta", "family": "dipole layers between amorphous silica and largely crystalline hafnia", "design": {"dopant": "Po", "codopant": "Ta", "share": 50}, "added_cations_1e14_per_cm2": {"Po": 3.63, "Ta": 3.63}, "method": "Learned potentials made this structure. NEP89 quenched the two films, and PET-MAD relaxed them, and then, with every mass set to 25 u, melted the middle of the stack at 5000 K, held it at 3200 K for 4.5 ps, cooled it to 1400 K in 9 ps and then to 100 K, and relaxed it. r²SCAN at 500 eV (PAW, Γ point, dipole correction) then relaxed it for up to 12 steps, towards 0.12 eV/Å. Atoms tagged 0 stayed where the potentials put them, and those tagged 2 moved as one body. The undoped stacks' and crystalline oxides' values were calculated beforehand in the DFT code, with the same PAW files. A threshold shift is the vacuum step of a blank, which is the same stack with a layer of HfO₂, less this stack's.", "check_against_measurements": "This method missed its check: for six elements, differences between mean shifts were 0.32 V off, where 0.25 was allowed and predicting no change gives 0.44. That supports a large change's direction, and not its size. The other quantities are unchecked. No measured shift was compared for Po.", "limits": "There is no silicon channel, gate metal or fixed charge, and the layer was put at the interface by hand. The potentials have no explicit long-range electrostatics. PET-MAD's energies favour large dipoles more than r²SCAN's do, so it probably exaggerates differences between layers. The slab's free faces can set its gap. The melt's height is fixed by an assumed volume for each oxide, which the added thickness mostly repeats.", "note": "This is one small glass. Its step scatters from glass to glass by 0.6 to 1.2 V, depending on the layer, so only the mean of many is a prediction. A state's shares are as the DFT code divides it among the atoms, and another division would give other shares.", "zero_of_the_shifts": "The blank only adds HfO₂ to HfO₂, which should shift nothing, yet its vacuum step lies 0.26 ± 0.05 V from that of the stack with no layer, for an unknown cause. So the zero of these shifts is unsure by about that much, and those from the blank were mostly more negative than the measured ones.", "threshold_shift_of_all_cells_V": {"mean": -0.796, "standard_error": 0.076, "cells": 125, "mean_from_the_stack_with_no_layer": -0.512}, "r2SCAN": {"vacuum_step_hafnia_less_silica_eV": 1.042, "slab_gap_eV": 1.674, "highest_filled_state_shares": {"Si": 0.0, "O": 0.94, "Hf": 0.06, "Po": 0.0, "Ta": 0.0}, "lowest_empty_state_shares": {"Si": 0.03, "O": 0.45, "Hf": 0.0, "Po": 0.51, "Ta": 0.01}, "threshold_shift_V": -2.515, "largest_force_left_eV_per_angstrom": 0.963, "dopants": {"Po": {"effective_coordination_number": 3.49, "oxygen_bond_angstrom": 2.052, "share_of_its_oxygens_on_Si": 0.38, "share_of_its_oxygens_on_Hf": 0.23}, "Ta": {"effective_coordination_number": 5.5, "oxygen_bond_angstrom": 1.974, "share_of_its_oxygens_on_Si": 0.21, "share_of_its_oxygens_on_Hf": 0.53}}, "Si_O_Si_bridges": 40, "oxygens_on_one_Si": 17, "O_O_bonds": 0}, "structure_from_the_learned_potentials": {"cell_angstrom": [10.5, 10.5, 30.0], "elements": "Si Si O O O O O Si O O Si O O O Si O O O Si O O Si Si O O O O Si O O O O Si O Si O Si O Si O O O O O Si O Si Si Si O O Si Si O O O O O O Si O O O O O Si O Si Si O Si O O O O Hf O Hf Hf Hf O O O O O O Hf Hf Hf O O O Hf Hf Hf O O O O O Hf O O O O Hf Hf O O Hf O Hf O O O Hf Hf O O O Hf Hf O O Hf O Hf Hf O Hf O Hf O O O O O O O O O O O O O Po Po O Ta O O O O Po O O O O O O O Ta Ta O O O O Po Ta O", "tags": "00011101010000001100100100011011000111101101111110000000010110110001011022212212211211211212211211212222111122221212121212111122212211111111222211111111111111111111111111", "positions_angstrom": [[7.484, 8.54, 6.305], [7.099, 0.85, 6.294], [1.597, 6.34, 5.963], [9.696, 4.886, 15.23], [1.788, 4.519, 15.192], [6.507, 0.333, 9.72], [4.735, 9.194, 8.972], [0.324, 0.892, 17.366], [6.748, 2.186, 5.428], [8.407, 9.491, 11.784], [2.865, 2.581, 6.43], [6.34, 3.605, 7.538], [8.898, 7.745, 6.352], [1.711, 3.65, 5.994], [1.023, 4.974, 6.605], [5.766, 0.5, 7.194], [2.377, 7.541, 12.644], [4.535, 2.711, 20.44], [5.43, 6.338, 6.069], [4.28, 2.982, 5.79], [6.217, 2.463, 11.15], [6.027, 9.98, 8.444], [9.657, 0.68, 8.124], [7.618, 9.887, 16.936], [5.428, 6.012, 7.684], [2.886, 7.628, 7.92], [1.308, 4.886, 8.207], [5.167, 0.487, 13.647], [0.897, 6.69, 10.754], [9.919, 5.189, 6.413], [4.017, 1.365, 10.2], [5.692, 4.862, 12.24], [6.574, 5.019, 8.321], [10.076, 2.051, 8.918], [5.82, 3.424, 5.997], [1.731, 3.0, 10.104], [5.521, 1.041, 10.801], [4.484, 9.66, 14.287], [1.559, 8.06, 11.34], [6.456, 7.503, 5.639], [5.469, 0.08, 12.08], [9.97, 4.616, 9.863], [7.07, 8.876, 7.853], [0.454, 9.191, 11.525], [5.704, 3.956, 10.912], [6.628, 4.804, 9.892], [8.194, 10.261, 18.608], [5.141, 8.23, 14.699], [9.722, 10.142, 11.057], [3.097, 2.569, 8.03], [2.08, 8.963, 5.834], [1.762, 10.338, 6.664], [2.645, 7.499, 6.315], [8.332, 1.097, 7.314], [2.472, 10.2, 8.108], [7.482, 9.965, 5.494], [10.321, 6.966, 8.364], [2.675, 8.64, 10.331], [4.007, 6.961, 5.626], [10.136, 6.257, 9.842], [1.546, 2.035, 14.026], [2.395, 1.121, 5.91], [9.548, 10.17, 9.42], [4.214, 3.921, 10.181], [0.201, 0.15, 6.994], [9.241, 6.435, 7.242], [7.943, 5.784, 7.934], [0.479, 3.527, 9.188], [3.154, 8.936, 8.842], [8.766, 6.915, 10.418], [3.26, 2.696, 9.628], [5.884, 4.93, 5.341], [5.516, 4.19, 22.642], [5.518, 7.691, 22.636], [8.044, 0.697, 22.836], [9.878, 8.277, 20.341], [8.041, 7.695, 22.833], [4.26, 0.691, 24.22], [3.007, 4.02, 20.407], [9.509, 4.193, 24.232], [2.79, 7.688, 22.827], [9.548, 2.8, 20.48], [0.596, 8.194, 18.857], [0.269, 0.704, 22.638], [6.87, 0.609, 18.986], [0.276, 3.883, 12.737], [4.261, 4.189, 24.225], [5.621, 0.808, 20.485], [10.284, 4.697, 20.468], [5.55, 2.443, 24.599], [1.675, 2.502, 21.055], [0.265, 4.191, 22.648], [9.51, 7.694, 24.22], [5.523, 7.483, 20.387], [6.081, 4.119, 20.477], [3.11, 2.437, 24.654], [9.37, 6.406, 20.571], [6.905, 2.389, 21.119], [0.301, 9.446, 24.582], [3.119, 4.652, 12.992], [1.678, 9.442, 23.115], [0.267, 7.69, 22.638], [2.794, 0.694, 22.829], [3.111, 9.439, 24.64], [6.811, 6.021, 20.986], [0.1, 1.216, 20.578], [5.715, 4.241, 16.92], [0.447, 9.984, 16.55], [8.36, 5.949, 24.653], [9.513, 0.695, 24.223], [5.52, 0.701, 22.64], [1.674, 2.441, 23.128], [9.418, 7.484, 16.753], [5.549, 9.442, 24.587], [2.568, 3.72, 18.558], [6.926, 5.943, 23.125], [7.446, 7.772, 16.99], [8.041, 4.194, 22.845], [8.44, 3.0, 13.35], [3.111, 5.944, 24.651], [2.403, 9.504, 19.348], [6.928, 9.446, 23.124], [4.177, 3.336, 15.722], [9.183, 10.32, 20.084], [7.891, 1.098, 15.814], [3.913, 0.087, 19.818], [4.258, 7.688, 24.215], [1.673, 5.938, 23.127], [8.362, 9.444, 24.651], [1.272, 4.237, 17.262], [0.3, 5.946, 24.599], [6.926, 2.445, 23.13], [1.185, 9.507, 21.0], [4.461, 5.436, 20.394], [6.301, 9.315, 20.977], [6.509, 0.766, 14.469], [3.598, 7.794, 19.564], [1.918, 6.423, 17.352], [5.795, 7.556, 18.305], [4.296, 5.419, 17.558], [8.362, 2.444, 24.659], [5.549, 5.942, 24.592], [0.302, 2.441, 24.602], [2.79, 4.19, 22.842], [0.787, 2.306, 16.787], [0.61, 5.709, 13.915], [7.816, 4.61, 14.48], [1.022, 7.442, 15.08], [3.722, 7.181, 17.637], [9.516, 1.152, 14.771], [1.597, 5.486, 20.942], [9.198, 0.963, 17.758], [10.389, 4.67, 18.508], [3.986, 6.231, 12.058], [4.199, 1.79, 13.522], [6.913, 5.746, 16.328], [8.83, 6.622, 13.3], [7.271, 3.084, 15.888], [5.191, 7.272, 13.314], [10.001, 1.094, 11.717], [6.682, 8.268, 15.128], [3.049, 3.165, 14.263], [0.704, 8.077, 16.81], [6.472, 3.795, 18.597], [8.287, 8.573, 18.857], [4.265, 7.508, 15.819], [1.1, 0.659, 18.813], [7.705, 7.581, 12.004], [10.203, 2.189, 13.269], [2.628, 8.872, 17.409]]}, "structure_after_r2SCAN": {"cell_angstrom": [10.5, 10.5, 30.0], "elements": "Si Si O O O O O Si O O Si O O O Si O O O Si O O Si Si O O O O Si O O O O Si O Si O Si O Si O O O O O Si O Si Si Si O O Si Si O O O O O O Si O O O O O Si O Si Si O Si O O O O Hf O Hf Hf Hf O O O O O O Hf Hf Hf O O O Hf Hf Hf O O O O O Hf O O O O Hf Hf O O Hf O Hf O O O Hf Hf O O O Hf Hf O O Hf O Hf Hf O Hf O Hf O O O O O O O O O O O O O Po Po O Ta O O O O Po O O O O O O O Ta Ta O O O O Po Ta O", "tags": "00011101010000001100100100011011000111101101111110000000010110110001011022212212211211211212211211212222111122221212121212111122212211111111222211111111111111111111111111", "positions_angstrom": [[7.484, 8.54, 6.305], [7.099, 0.85, 6.294], [1.597, 6.34, 5.963], [9.254, 5.111, 15.463], [1.282, 4.581, 15.339], [6.462, 0.344, 9.739], [4.735, 9.194, 8.972], [-0.599, 1.02, 17.412], [6.748, 2.186, 5.428], [8.252, 9.359, 11.692], [2.865, 2.581, 6.43], [6.34, 3.605, 7.538], [8.898, 7.745, 6.352], [1.711, 3.65, 5.994], [1.023, 4.974, 6.605], [5.766, 0.5, 7.194], [2.123, 7.547, 12.686], [3.482, 2.876, 20.485], [5.43, 6.338, 6.069], [4.28, 2.982, 5.79], [6.162, 2.515, 11.154], [6.027, 9.98, 8.444], [9.657, 0.68, 8.124], [6.712, 9.972, 17.014], [5.428, 6.012, 7.684], [2.886, 7.628, 7.92], [1.308, 4.886, 8.207], [4.52, 0.554, 13.552], [0.851, 6.702, 10.726], [9.919, 5.189, 6.413], [3.995, 1.375, 10.152], [5.549, 4.949, 12.208], [6.574, 5.019, 8.321], [10.076, 2.051, 8.918], [5.82, 3.424, 5.997], [1.71, 2.998, 10.104], [5.473, 1.086, 10.812], [3.854, 9.628, 13.947], [1.457, 8.1, 11.333], [6.456, 7.503, 5.639], [5.306, 0.214, 12.123], [9.961, 4.604, 9.868], [7.07, 8.876, 7.853], [0.351, 9.238, 11.445], [5.631, 4.007, 10.92], [6.594, 4.82, 9.89], [7.226, 10.348, 18.688], [4.468, 8.293, 14.668], [9.551, 10.131, 11.073], [3.097, 2.569, 8.03], [2.08, 8.963, 5.834], [1.762, 10.338, 6.664], [2.645, 7.499, 6.315], [8.332, 1.097, 7.314], [2.472, 10.2, 8.108], [7.482, 9.965, 5.494], [10.321, 6.966, 8.364], [2.623, 8.628, 10.324], [4.007, 6.961, 5.626], [10.096, 6.249, 9.838], [0.96, 1.62, 14.547], [2.395, 1.121, 5.91], [9.455, 10.203, 9.422], [4.164, 3.946, 10.153], [0.201, 0.15, 6.994], [9.241, 6.435, 7.242], [7.943, 5.784, 7.934], [0.47, 3.524, 9.193], [3.154, 8.936, 8.842], [8.713, 6.852, 10.412], [3.236, 2.705, 9.627], [5.884, 4.93, 5.341], [4.454, 4.373, 22.637], [4.456, 7.874, 22.631], [6.982, 0.88, 22.832], [8.957, 8.383, 20.409], [6.979, 7.878, 22.828], [3.198, 0.873, 24.215], [1.973, 4.2, 20.399], [8.447, 4.376, 24.226], [1.728, 7.87, 22.822], [8.501, 2.922, 20.434], [-0.363, 8.336, 18.833], [-0.793, 0.886, 22.633], [5.908, 0.729, 19.005], [0.59, 3.498, 13.108], [3.199, 4.371, 24.22], [4.624, 0.984, 20.492], [9.255, 4.824, 20.496], [4.488, 2.625, 24.594], [0.6, 2.712, 21.034], [-0.797, 4.373, 22.644], [8.448, 7.876, 24.215], [4.534, 7.649, 20.424], [5.025, 4.277, 20.463], [2.048, 2.619, 24.649], [8.356, 6.542, 20.572], [5.868, 2.572, 21.093], [-0.761, 9.628, 24.578], [2.855, 4.715, 13.207], [0.616, 9.624, 23.11], [-0.795, 7.872, 22.633], [1.732, 0.876, 22.824], [2.049, 9.621, 24.636], [5.768, 6.172, 20.975], [-0.91, 1.383, 20.585], [4.839, 4.318, 16.791], [-0.418, 10.115, 16.586], [7.298, 6.131, 24.648], [8.451, 0.877, 24.218], [4.458, 0.883, 22.635], [0.612, 2.623, 23.123], [8.574, 7.625, 16.703], [4.487, 9.624, 24.582], [1.62, 3.85, 18.527], [5.864, 6.126, 23.12], [6.602, 7.865, 17.056], [6.979, 4.377, 22.84], [8.459, 3.378, 13.462], [2.049, 6.126, 24.646], [1.46, 9.635, 19.354], [5.866, 9.628, 23.118], [3.507, 3.194, 15.583], [8.216, 10.406, 20.127], [7.119, 1.134, 15.886], [2.929, 0.263, 19.772], [3.196, 7.871, 24.21], [0.611, 6.121, 23.122], [7.3, 9.627, 24.646], [0.298, 4.396, 17.288], [-0.762, 6.128, 24.594], [5.864, 2.627, 23.125], [0.228, 9.638, 20.985], [3.421, 5.604, 20.292], [5.28, 9.488, 20.967], [5.621, 0.971, 14.636], [2.668, 7.951, 19.52], [1.018, 6.56, 17.358], [4.857, 7.615, 18.284], [3.425, 5.548, 17.241], [7.3, 2.626, 24.654], [4.487, 6.125, 24.587], [-0.76, 2.623, 24.597], [1.728, 4.372, 22.837], [-0.292, 2.462, 16.787], [0.204, 5.793, 14.105], [7.37, 4.76, 14.716], [0.298, 7.553, 15.043], [2.894, 7.32, 17.606], [8.662, 1.051, 14.703], [0.554, 5.664, 20.93], [8.277, 1.041, 17.813], [9.413, 4.819, 18.528], [3.665, 6.127, 12.143], [3.421, 1.734, 13.282], [6.204, 5.806, 16.285], [8.466, 6.683, 13.297], [6.704, 3.194, 15.909], [4.747, 7.126, 13.486], [9.687, 1.046, 11.842], [5.967, 8.426, 15.198], [2.257, 3.024, 14.215], [-0.14, 8.197, 16.851], [5.362, 3.918, 18.546], [7.331, 8.647, 18.914], [3.469, 7.788, 15.807], [0.172, 0.814, 18.839], [7.487, 7.515, 11.875], [9.83, 2.038, 13.503], [1.747, 8.982, 17.4]]}, "run_times": ["melt and quench of 2 cells with the learned potential PET-MAD, 64 runs (170 atoms): 2,126 to 9,686 s each on 4 vCPUs (AMD EPYC, Intel Xeon).", "r²SCAN relaxation, 126 runs (170 atoms): 477 to 2,727 s each on 16 vCPUs (AMD EPYC, Intel Xeon).", "HSE06 single point, 4 runs (170 atoms): 732 to 1,342 s each on 16 vCPUs (AMD EPYC, Intel Xeon)."]}